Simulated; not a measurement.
{"molecule": "MoS3", "what": "How molybdenum trisulfide ionises, takes up an electron and breaks into ions, in the gas", "formula": "MoS3", "about": "Each species is calculated as one molecule in vacuum, in its lowest form found. Molecules are chosen to fill series, and some have never been made.", "series": ["The ions of MS3, in the gas", "The ions of MoO₃₋ₙSₙ, in the gas", "The ions of MoSₙ, in the gas", "Ions by the loss of S from MS3, in the gas", "Ions by the loss of S from MoO₃₋ₙSₙ, in the gas", "Ions by the loss of S from MoSₙ, in the gas"], "method": {"program": "PySCF 2.15.1, with density fitting. Our own code converges most of its orbitals, by direct minimisation, moves the atoms, and does some of its sums in a faster order.", "structures": "Relaxed in ωB97X-D3(BJ) and def2-TZVP (def2-SVP on C and H past 12 atoms), with core potentials beyond Kr, and with diffuse s and p functions for an anion. Differences of its forces gave the harmonic vibrations. Hirshfeld's charges and spins rest on spherical, spin-restricted Hartree–Fock atoms in their ground configurations, with fractional fillings.", "search": "A neutral's shapes, conformers and spins were searched with the learned potential OrbMol-v2, and then with DFT. Each ion was relaxed in its likely spins, first in def2-SVP, from the neutral's structure, from forms that the potential proposed and, with up to 8 atoms, from stretched and bent ones. It's the lowest form that any start reached, even if its bonds changed. Other isomers weren't searched for, and may lie lower.", "energies": "Differences of single points on those structures, with all electrons and scalar relativity (X2C), in x2c-TZVPPall with diffuse s, p and d functions (on H, x2c-TZVPall with a diffuse s). Each electronic state is the lowest found in ωB97X-D3(BJ), and the other methods start from it. Open shells are unrestricted, and so is a singlet where that was found to lower it. The main method is ωB97M-V, whose VV10 term is added after convergence, and B2GP-PLYP is a double hybrid. Each species has the spin that is lowest in ωB97M-V, unless all three other functionals put another lower. PBE0, and r²SCAN more so, tend to spread a hole or an extra electron too widely, which makes such ions too stable. An anion counts only if it holds its electron, in ωB97M-V and at its own structure, since the energy of one that doesn't depends on the basis.", "CCSD(T)": "On BHandHLYP's determinant of the same state, in x2c-QZVPPall with diffuse s to f functions (on H, x2c-TZVPPall with diffuse s and p). The empty orbitals are cut to the natural ones with fillings over about 10⁻⁴, and MP2 adds the rest. The valence is correlated, with the outer core of groups 1 to 12 and the filled d shell of groups 13 and 14. It isn't extrapolated to a complete basis.", "shared_terms": "Every method's value includes the same spin–orbit shift, from two-component X2C with Boettger's screening, in a split-valence basis, with 30% exact and 70% non-collinear Slater exchange, whose spin part is scaled where a transition metal's spin would otherwise change. In tests that scaling itself lowered a state by up to 0.14 eV (2% of an ionisation energy), and which states had it isn't recorded. The shift can also miss much of a degenerate level's lowering, which matters most in small radicals of heavy metals. Adiabatic values and thresholds are for 0 K, with the same unscaled zero-point energies. Vertical ones have none. An affinity is positive where the anion lies below the neutral."}, "checks_against_measurements": ["On 24 measured vertical ionisation energies of transition metals' compounds (d⁰ and d¹⁰ halides and oxides, metallocenes and two carbonyls), ωB97M-V is off by a mean of 0.22 eV (2.3%), which passes the limit of 5% that was set beforehand, as do its trends. It had no case like this one, so this counts as unchecked.", "On 23 measured adiabatic ionisation energies of transition metals' compounds (small oxides, carbonyls, Cp compounds and three monofluorides), ωB97M-V is off by a mean of 0.22 eV (2.9%), which passes the limit of 5% that was set beforehand, as do its trends. It had no case like this one, so this counts as unchecked.", "On 36 measured adiabatic electron affinities of transition metals' compounds (mostly oxides and carbonyls, with only two halides), ωB97M-V is off by a mean of 0.20 eV (9.8%), which passes the limit of 12% that was set beforehand, as do its trends. It had no case like this one, so this counts as unchecked.", "On 14 measured vertical detachment energies (two thirds of them of metal halides' closed-shell anions), ωB97M-V is off by a mean of 0.13 eV (2.7%), but that is too few to judge. It gave no value for 1 more. Its mean signed error is -2.0%, and its largest is 0.22 eV. Its differences between related molecules are 17% off, and 5 of the 5 that are clearly not zero have the right sign. The other methods' mean errors are PBE0-D3(BJ) 11.1% on 14, r²SCAN-D4 15.0% on 14, B2GP-PLYP-D3(BJ) 5.4% on 14, CCSD(T) 1.2% on 14.", "On 16 measured thresholds of dissociative ionisation (of halomethanes, three hydrides and three carbonyls), ωB97M-V is off by a mean of 0.25 eV (2.1%), which passes the limit of 3% that was set beforehand, as do its trends. It had no case like this one, so this counts as unchecked.", "Vertical affinities and the other thresholds have no check of their own."], "check_of_the_search": "120 of these molecules, of up to 25 atoms, were drawn at random and calculated again from other starts, with twice the search. Of 63 main-group ones, 59 kept their ionisation energies and adiabatic affinity within 0.05 eV (about 0.5% of an ionisation energy), and in 1 a value changed by over 0.2 eV or only one search found the ion. Of 57 with a transition metal, 54 kept their ionisation energies and adiabatic affinity within 0.05 eV (about 0.5% of an ionisation energy), and in none a value changed by over 0.2 eV or only one search found the ion.", "check_in_a_second_code": "Psi4 1.11 repeated ωB97M-V's single points for 56 small molecules drawn at random, from its own first guess and with no search for the electronic state. Of 99 adiabatic ionisation energies and affinities, 88 agree within 0.02 eV (about 0.2% of an ionisation energy, or 1% of an affinity), and 9 differ by over 0.1 eV. In 8 of those Psi4's total energies are the higher, as they would be if it stopped in a higher state. The median difference is 0.3 meV. ", "doubts": ["Some of these results are doubtful; see the notes after them."], "ionisation": {"vertical_ionisation_energy": {"eV": {"ωB97M-V": 8.91, "PBE0-D3(BJ)": 8.81, "r²SCAN-D4": 8.76, "B2GP-PLYP-D3(BJ)": 9.32, "CCSD(T)": 8.87}, "agreement": "They agree on its sign, and span 0.56 eV (6% of ωB97M-V's).", "of_which_eV": {"spin–orbit": 0.0}}, "adiabatic_ionisation_energy": {"the_ion_is": "rearranged", "eV": {"ωB97M-V": 8.31, "PBE0-D3(BJ)": 8.35, "r²SCAN-D4": 8.56, "B2GP-PLYP-D3(BJ)": 9.44, "CCSD(T)": 8.79}, "agreement": "They agree on its sign, and span 1.13 eV (14% of ωB97M-V's).", "of_which_eV": {"zero-point": -0.01, "spin–orbit": 0.0}}, "the_ion's_relaxation_from_the_neutral's_structure_in_ωB97M-V_eV": -0.59, "the_orbital_that_is_emptied_in_ωB97M-V": {"percent_on": {"S 3p": 100}, "rms_radius_Å": 2.3, "without_that_electron_it_is_a": "doublet"}, "notes": ["MoS3⁺ has 1 new S–S contact at a bonding distance (2.01 Å).", "A spectrum is unlikely to show the adiabatic value, since that form is so unlike the neutral, and a barrier may lie between them.", "In the search's def2-SVP, the lowest form with the neutral's bonds is a doublet 0.1 eV higher, which may not be a minimum."]}, "attachment": {"vertical_electron_affinity": {"eV": {"ωB97M-V": 3.25, "PBE0-D3(BJ)": 3.18, "r²SCAN-D4": 3.12, "B2GP-PLYP-D3(BJ)": 2.81, "CCSD(T)": 3.04}, "agreement": "They agree on its sign, and span 0.44 eV (14% of ωB97M-V's).", "of_which_eV": {"spin–orbit": 0.0}}, "adiabatic_electron_affinity": {"eV": {"ωB97M-V": 3.67, "PBE0-D3(BJ)": 3.56, "r²SCAN-D4": 3.5, "B2GP-PLYP-D3(BJ)": 3.1, "CCSD(T)": 3.47}, "agreement": "They agree on its sign, and span 0.57 eV (16% of ωB97M-V's).", "of_which_eV": {"zero-point": 0.02, "spin–orbit": 0.0}}, "anion's_vertical_detachment_energy": {"eV": {"ωB97M-V": 4.12, "PBE0-D3(BJ)": 4.07, "r²SCAN-D4": 3.98, "B2GP-PLYP-D3(BJ)": 3.66, "CCSD(T)": 3.99}, "agreement": "They agree on its sign, and span 0.46 eV (11% of ωB97M-V's).", "of_which_eV": {"spin–orbit": 0.0}}, "the_ion's_relaxation_from_the_neutral's_structure_in_ωB97M-V_eV": -0.4, "the_extra_electron's_orbital_in_the_relaxed_anion_in_ωB97M-V": {"percent_on": {"Mo 4d": 71, "Mo 5s": 16, "S 3p": 12}, "rms_radius_Å": 1.5, "without_that_electron_it_is_a": "singlet"}}, "breaking": {"a_threshold_is": "The least energy that an electron has to bring, for two parts at rest in their lowest forms. An ion can appear later than that, since no barrier or rate of breaking is calculated, and attachment happens only at the molecule's resonances, which aren't calculated either. A negative threshold means that the step gives out energy. To break a bond into neutrals or an ion pair, an electron usually has to excite the molecule first, which can take several eV more than the energy given. Only the breaks that are listed were calculated, and another, such as one within a ligand or the loss of H2 or HX, may need less.", "breaks": [{"parts": [{"species": "MoS2", "name": "molybdenum disulfide", "spins": {"MoS2": "triplet", "MoS2⁺": "doublet", "MoS2⁻": "quartet"}, "in_ωB97M-V_eV": {"adiabatic ionisation energy": 8.11, "adiabatic electron affinity": 2.68}}, {"species": "S", "name": "sulfur atom", "spins": {"S": "triplet", "S⁺": "quartet", "S⁻": "doublet"}, "in_ωB97M-V_eV": {"adiabatic ionisation energy": 10.38, "adiabatic electron affinity": 2.13}}], "thresholds": [{"bond dissociation energy at 0 K": "MoS3 → MoS2 + S", "eV": {"ωB97M-V": 4.0, "PBE0-D3(BJ)": 4.14, "r²SCAN-D4": 4.38, "B2GP-PLYP-D3(BJ)": 4.79, "CCSD(T)": 4.33}, "agreement": "They agree on its sign, and span 0.79 eV (20% of ωB97M-V's).", "of_which_eV": {"zero-point": -0.06, "spin–orbit": -0.01}}, {"dissociative ionisation": "e⁻ + MoS3 → MoS2⁺ + S + 2 e⁻", "eV": {"ωB97M-V": 12.1, "PBE0-D3(BJ)": 12.29, "r²SCAN-D4": 12.49, "B2GP-PLYP-D3(BJ)": 13.17, "CCSD(T)": 12.31}, "agreement": "They agree on its sign, and span 1.07 eV (9% of ωB97M-V's).", "of_which_eV": {"zero-point": -0.05, "spin–orbit": 0.0}, "dissociation_energy_of_MoS3⁺_into_these_in_ωB97M-V_eV": 3.8}, {"dissociative ionisation": "e⁻ + MoS3 → MoS2 + S⁺ + 2 e⁻", "eV": {"ωB97M-V": 14.38, "PBE0-D3(BJ)": 14.54, "r²SCAN-D4": 14.75, "B2GP-PLYP-D3(BJ)": 15.06, "CCSD(T)": 14.58}, "agreement": "They agree on its sign, and span 0.68 eV (5% of ωB97M-V's).", "of_which_eV": {"zero-point": -0.06, "spin–orbit": 0.0}, "dissociation_energy_of_MoS3⁺_into_these_in_ωB97M-V_eV": 6.07}, {"dissociative attachment": "e⁻ + MoS3 → MoS2⁻ + S", "eV": {"ωB97M-V": 1.32, "PBE0-D3(BJ)": 1.52, "r²SCAN-D4": 1.83, "B2GP-PLYP-D3(BJ)": 2.41, "CCSD(T)": 1.77}, "agreement": "They agree on its sign, and span 1.09 eV (83% of ωB97M-V's).", "of_which_eV": {"zero-point": -0.07, "spin–orbit": -0.01}, "dissociation_energy_of_MoS3⁻_into_these_in_ωB97M-V_eV": 5.0}, {"dissociative attachment": "e⁻ + MoS3 → MoS2 + S⁻", "eV": {"ωB97M-V": 1.87, "PBE0-D3(BJ)": 2.07, "r²SCAN-D4": 2.25, "B2GP-PLYP-D3(BJ)": 2.79, "CCSD(T)": 2.3}, "agreement": "They agree on its sign, and span 0.92 eV (49% of ωB97M-V's).", "of_which_eV": {"zero-point": -0.06, "spin–orbit": -0.03}, "dissociation_energy_of_MoS3⁻_into_these_in_ωB97M-V_eV": 5.54}, {"ion pair": "e⁻ + MoS3 → MoS2⁺ + S⁻ + e⁻", "eV": {"ωB97M-V": 9.98, "PBE0-D3(BJ)": 10.22, "r²SCAN-D4": 10.36, "B2GP-PLYP-D3(BJ)": 11.16, "CCSD(T)": 10.28}, "agreement": "They agree on its sign, and span 1.18 eV (12% of ωB97M-V's).", "of_which_eV": {"zero-point": -0.05, "spin–orbit": -0.02}}]}], "notes": ["In ωB97M-V the lowest dissociative ionisation here is e⁻ + MoS3 → MoS2⁺ + S + 2 e⁻, at 12.10 eV. It's the lowest in the other methods too.", "In ωB97M-V the lowest dissociative attachment here is e⁻ + MoS3 → MoS2⁻ + S, at 1.32 eV. It's the lowest in the other methods too."]}, "structures": [{"species": "MoS3", "spin": "singlet", "starts_relaxed": {"by the learned potential": 16, "by DFT": 5}, "in_ωB97X-D3(BJ)": {"parts": [{"part": "Mo", "count": 1, "Hirshfeld_charge_e": 0.63}, {"part": "S", "count": 3, "distances_Å": {"Mo–S": 2.09}, "Hirshfeld_charge_e": -0.21}], "angles_degrees": {"S–Mo–S": [109]}, "zero_point_energy_eV": 0.144, "harmonic_wavenumbers_cm⁻¹": "167 195 195 586 593 593", "atoms_Å": "Mo 0.000 0.000 0.000; S 0.635 0.603 -1.897; S 1.597 -0.888 1.014; S -1.552 -1.386 -0.198"}}, {"species": "MoS3⁺", "spin": "doublet", "⟨S²⟩_in_ωB97M-V": 1.02, "starts_relaxed": {"by the learned potential": 18, "by DFT": 8}, "in_ωB97X-D3(BJ)": {"parts": [{"part": "Mo", "count": 1, "Hirshfeld_charge_e": 0.78, "Hirshfeld_spin": 1.45}, {"part": "S", "count": 1, "distances_Å": {"Mo–S": 2.042}, "Hirshfeld_charge_e": 0.0, "Hirshfeld_spin": -0.03}, {"part": "S", "count": 2, "distances_Å": {"Mo–S": 2.254}, "Hirshfeld_charge_e": 0.11, "Hirshfeld_spin": -0.21}], "angles_degrees": {"S–Mo–S": [53, 112]}, "zero_point_energy_eV": 0.134, "harmonic_wavenumbers_cm⁻¹": "130 137 261 382 619 633", "atoms_Å": "Mo 0.000 0.000 0.000; S 0.709 0.338 -1.885; S 1.003 -1.760 0.988; S -0.840 -2.077 0.239"}}, {"species": "MoS3⁻", "spin": "doublet", "⟨S²⟩_in_ωB97M-V": 0.78, "starts_relaxed": {"by the learned potential": 18, "by DFT": 7}, "in_ωB97X-D3(BJ)": {"parts": [{"part": "Mo", "count": 1, "Hirshfeld_charge_e": 0.36, "Hirshfeld_spin": 1.09}, {"part": "S", "count": 3, "distances_Å": {"Mo–S": 2.135}, "Hirshfeld_charge_e": -0.45, "Hirshfeld_spin": -0.03}], "angles_degrees": {"S–Mo–S": [120]}, "zero_point_energy_eV": 0.125, "harmonic_wavenumbers_cm⁻¹": "45 160 160 511 570 570", "atoms_Å": "Mo 0.000 0.000 0.000; S 0.463 1.309 -1.622; S 1.494 -0.474 1.449; S -1.946 -0.865 0.151"}}], "notes_on_the_results": {"doubts": ["ωB97M-V is 0.48 eV from CCSD(T) for the adiabatic ionisation energy (and over 0.35 eV for 2 thresholds), so the main value is unsure.", "CCSD(T) is unsure, since its triples move it by 0.94 eV for e⁻ + MoS3 → MoS2⁻ + S (and over 0.6 eV for 4 more thresholds).", "The double hybrid lies 0.89 eV outside the other functionals' range for the adiabatic ionisation energy (and over 0.6 eV for 2 thresholds). Either side may be wrong, as where one determinant describes a species badly.", "In ωB97M-V, MoS3⁺ is a mixture of spins (⟨S²⟩ is 1.02, against 0.75 for a pure doublet), and no energy is corrected for that.", "In the reference determinant of B2GP-PLYP-D3(BJ), MoS3⁻ is a mixture of spins (⟨S²⟩ is 0.91, against 0.75 for a pure doublet), which makes B2GP-PLYP-D3(BJ) less sure.", "In the reference determinant of B2GP-PLYP-D3(BJ), MoS2 is a mixture of spins (⟨S²⟩ is 2.17, against 2.00 for a pure triplet), which makes B2GP-PLYP-D3(BJ) less sure.", "In the reference determinant of CCSD(T), MoS2⁺ is a mixture of spins (⟨S²⟩ is 1.03, against 0.75 for a pure doublet), which makes CCSD(T) and B2GP-PLYP-D3(BJ) less sure.", "In the reference determinant of CCSD(T), MoS3⁺ at the neutral's structure is a mixture of spins (⟨S²⟩ is 0.90, against 0.75 for a pure doublet), which makes CCSD(T) and B2GP-PLYP-D3(BJ) less sure.", "In B2GP-PLYP-D3(BJ) the adiabatic ionisation energy is above the vertical one, by up to 0.14 eV in electronic energy, which a method's own lowest structures and states couldn't give. These are single points on ωB97X-D3(BJ)'s, so at least one of the two values is poor there."]}, "run_times": ["search over shapes, conformers and spins, with the learned potential OrbMol-v2, 2 runs (3 to 4 atoms): 11 to 16 s each on 4 vCPUs (AMD EPYC).", "ωB97X-D3(BJ) relaxations of a neutral species, with its vibrations, and its single points in four functionals and with spin–orbit coupling, and its ions at that structure, its Hartree–Fock orbitals and its dipole in small fields, in PySCF, 3 runs (1 to 4 atoms): 23 to 650 s each on 4 vCPUs (AMD EPYC).", "CCSD(T) in a quadruple-zeta basis, in PySCF, 9 runs (3 to 4 atoms): 149 to 999 s each on 8 vCPUs (AMD EPYC, Intel Xeon).", "search over the ions' shapes, conformers and spins, with the learned potential OrbMol-v2, 2 runs (3 to 4 atoms): 16 to 22 s each on 4 vCPUs (AMD EPYC).", "ωB97X-D3(BJ) relaxations of a cation, with its vibrations, and its single points in four functionals and with spin–orbit coupling, in PySCF, 3 runs (1 to 4 atoms): 10 to 657 s each on 4 vCPUs (AMD EPYC).", "ωB97X-D3(BJ) relaxations of an anion, with its vibrations, and its single points in four functionals and with spin–orbit coupling, in PySCF, 3 runs (1 to 4 atoms): 16 to 710 s each on 4 vCPUs (AMD EPYC, Intel Xeon).", "CCSD(T) in a quadruple-zeta basis, in PySCF, 3 runs (1 atoms): 6 to 7 s each on 4 vCPUs (AMD EPYC)."]}